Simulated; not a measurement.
{"pair": "K–Nb", "atomic_numbers": [19, 41], "series": ["Short-range repulsion between K and another atom", "Short-range repulsion between Nb and another atom"], "about": "The energy of two neutral atoms as they're pushed together, over that of the separate atoms in the same method. It sets how an ion scatters and slows in plasma etching, sputtering and implantation. Each value is that of the lowest electronic state found with the nuclei at rest. A real collision can be too fast to stay in that state, and can eject electrons, and in a solid the neighbours change the last few eV.", "method": "All-electron calculations in PySCF, spin-unrestricted, with scalar relativity (spin-free X2C), Gaussian nuclei, density fitting and no spin–orbit coupling. The basis is Dyall's uncontracted all-electron triple-zeta one, to which we added even-tempered diffuse functions, and d and f functions in its gaps. It has no counterpoise correction. Of the functionals, r²SCAN is the main one, and only ωB97M-V has a term for dispersion.", "search": "At each distance r²SCAN searched the spins and the numbers of filled σ, π, δ and φ orbitals, in the like double-zeta basis, with real orbitals and the symmetry C2v. It moved one electron at a time, tried the neighbouring distances' configurations and orbitals, and tried opposite spins on the two atoms. The other methods ranked up to twelve of its configurations within 2 eV of its lowest, in that basis. Its own lowest few and each of theirs were then run in the triple-zeta basis, where each method gives its lowest. They all start from r²SCAN's orbitals, so they can miss a state that it puts higher or lacks, as where Hartree–Fock would part the two spins further, or slide into another of the same symmetry. No solution's stability was tested, so one may be a saddle point, and too high. For each free atom, up to eight within 2 eV were run in every method. A d-block atom was also run from every high-spin filling of its s and d orbitals, and of their hybrids. Under about 100 eV, Hartree–Fock then made a like search of its own for the pair, and gives the lower of its two results. MP2 and CCSD(T) weren't run on that search's states.", "correlated_methods": "CCSD(T) is unrestricted MP2 in the triple-zeta basis, plus the difference between CCSD(T) and MP2 in the double-zeta one, without its highest empty orbitals. For the pair it's the lowest over the configurations that are lowest in r²SCAN, ωB97M-V or MP2. A run with an amplitude over 0.6 has broken down, and isn't counted, for the pair or for an atom. CCSD(T) also needs the same Hartree–Fock determinant in both bases. So under 100 eV it isn't given where a jump in the difference between their MP2 correlation energies suggests otherwise, as at about 0.2% of points. MP2 and CCSD(T) correlate the outer 22 of the 60 electrons, and are given only at distances where a gap still lies between those and the rest. In MP2 tests of four heavy pairs that freeze shallow shells, that raised the repulsion by up to 4% at 20 to 110 eV, and by up to 16% at a few eV.", "formulas": "ZBL, Kr–C and Molière aren't calculations of this pair. They're the general screened Coulomb formulas that simulators of sputtering and implantation use, with the last two on Firsov's screening length, as in SDTrimSP's manual (Mutzke et al., report IPP 2019-02).", "numerical_checks": "A sample of 89 pairs was searched again, about twice as widely. Atoms with open d shells are the hardest to search, and there is one such atom in 39 of those pairs, and two in 14. Of the sample's 1845 distances, the second search was over 0.05 eV lower at 5 (at worst by 0.08 eV, for Mg–La at 2.2 Å, or 4% of its energy of 2.11 eV), and the first at 4 (at worst by 0.12 eV, for Br–Zr at 2 Å, or 7.1% of its energy of -1.67 eV). At 24 test geometries of 12 pairs, a much finer grid, exact integrals on the same density, and dropping fewer nearly dependent functions each moved r²SCAN's repulsion by at most 0.004 eV, and at most 0.7%.", "lab_check": "This sort of pair hasn't been checked against measurements, which we have only for pairs of noble gases. Pairs of noble gases missed our check against 26 curves of 14 pairs, which were fitted to the scattering of fast beams between 1954 and 1974, and mostly come from one review (Leonas, Sov. Phys. Usp. 15, 266 (1973)). At the middles of those curves, from 0.4 to 78 eV, r²SCAN's closest approach is off by a mean 5.4% (the mark was 5%, the signed mean is +3.7% and the worst 13%), CCSD(T)'s by 5.4% and the ZBL formula's by 9.7%. In its changes between pairs, of a mean 0.61 Å, r²SCAN is off by 21% (the mark was a third), with the right sign in 219 of the 222 over 0.1 Å.", "doubts": ["Some of these results are doubtful; see the notes after them."], "free_atoms_in_r²SCAN": {"K": {"spin": 1, "highest_filled_level_eV": -2.59}, "Nb": {"spin": 5, "highest_filled_level_eV": -3.62}}, "energies_eV": [{"distance_Å": 0.25, "r²SCAN": 8366.8, "LDA": 8347.3, "PBE0": 8362.9, "ωB97M-V": 8367.4, "Hartree–Fock": 8377.5, "ZBL": 8378.2, "Kr–C": 8317.1, "Molière": 8284.8}, {"distance_Å": 0.3, "r²SCAN": 5521.8, "LDA": 5504.7, "PBE0": 5518.7, "ωB97M-V": 5522.8, "Hartree–Fock": 5532.2, "ZBL": 5452.2, "Kr–C": 5457.1, "Molière": 5616.3}, {"distance_Å": 0.35, "r²SCAN": 3850.8, "LDA": 3835.1, "PBE0": 3848.6, "ωB97M-V": 3851.7, "Hartree–Fock": 3864.4, "MP2": 3858.5, "CCSD(T)": 3859.1, "ZBL": 3702.0, "Kr–C": 3727.6, "Molière": 3985.2}, {"distance_Å": 0.4, "r²SCAN": 2674.3, "LDA": 2662.4, "PBE0": 2672.3, "ωB97M-V": 2674.6, "Hartree–Fock": 2682.3, "MP2": 2678.2, "CCSD(T)": 2678.6, "ZBL": 2598.5, "Kr–C": 2625.6, "Molière": 2920.8}, {"distance_Å": 0.45, "r²SCAN": 1905.6, "LDA": 1895.7, "PBE0": 1904.3, "ωB97M-V": 1906.1, "Hartree–Fock": 1912.7, "MP2": 1908.1, "CCSD(T)": 1908.7, "ZBL": 1873.3, "Kr–C": 1895.2, "Molière": 2191.4}, {"distance_Å": 0.5, "r²SCAN": 1403.1, "LDA": 1394.6, "PBE0": 1402.3, "ωB97M-V": 1403.6, "Hartree–Fock": 1410.2, "MP2": 1404.9, "CCSD(T)": 1405.8, "ZBL": 1380.4, "Kr–C": 1396.1, "Molière": 1672.9}, {"distance_Å": 0.6, "r²SCAN": 817.7, "LDA": 810.5, "PBE0": 817.4, "ωB97M-V": 818.3, "Hartree–Fock": 825.0, "MP2": 818.6, "CCSD(T)": 820.1, "ZBL": 789.3, "Kr–C": 795.8, "Molière": 1011.4}, {"distance_Å": 0.7, "r²SCAN": 503.4, "LDA": 497.3, "PBE0": 503.0, "ωB97M-V": 503.7, "Hartree–Fock": 511.2, "MP2": 504.1, "CCSD(T)": 505.5, "ZBL": 475.5, "Kr–C": 477.5, "Molière": 632.3}, {"distance_Å": 0.8, "r²SCAN": 316.7, "LDA": 311.7, "PBE0": 316.5, "ωB97M-V": 317.0, "Hartree–Fock": 323.9, "MP2": 317.4, "CCSD(T)": 318.6, "ZBL": 297.7, "Kr–C": 297.9, "Molière": 404.4}, {"distance_Å": 0.9, "r²SCAN": 198.6, "LDA": 194.1, "PBE0": 198.5, "ωB97M-V": 199.2, "Hartree–Fock": 206.5, "MP2": 198.7, "CCSD(T)": 200.2, "ZBL": 192.0, "Kr–C": 191.4, "Molière": 262.9}, {"distance_Å": 1.0, "r²SCAN": 128.5, "LDA": 124.6, "PBE0": 128.4, "ωB97M-V": 128.9, "Hartree–Fock": 135.8, "MP2": 128.3, "CCSD(T)": 129.7, "ZBL": 127.0, "Kr–C": 125.8, "Molière": 173.2}, {"distance_Å": 1.1, "r²SCAN": 85.45, "LDA": 82.36, "PBE0": 85.43, "ωB97M-V": 86.01, "Hartree–Fock": 91.64, "MP2": 85.59, "CCSD(T)": 86.73, "ZBL": 85.68, "Kr–C": 84.16, "Molière": 115.2}, {"distance_Å": 1.2, "r²SCAN": 57.3, "LDA": 54.32, "PBE0": 57.18, "ωB97M-V": 57.61, "Hartree–Fock": 63.05, "MP2": 57.17, "CCSD(T)": 58.21, "ZBL": 58.88, "Kr–C": 57.06, "Molière": 77.29}, {"distance_Å": 1.3, "r²SCAN": 38.67, "LDA": 36.01, "PBE0": 38.58, "ωB97M-V": 38.97, "Hartree–Fock": 44.03, "MP2": 38.52, "CCSD(T)": 39.48, "ZBL": 41.13, "Kr–C": 39.11, "Molière": 52.21}, {"distance_Å": 1.4, "r²SCAN": 26.21, "LDA": 23.81, "PBE0": 26.13, "ωB97M-V": 26.44, "Hartree–Fock": 31.1, "MP2": 26.03, "CCSD(T)": 26.87, "ZBL": 29.17, "Kr–C": 27.03, "Molière": 35.48}, {"distance_Å": 1.5, "r²SCAN": 17.7, "LDA": 15.54, "PBE0": 17.63, "ωB97M-V": 17.86, "Hartree–Fock": 22.07, "MP2": 17.53, "CCSD(T)": 18.2, "ZBL": 20.97, "Kr–C": 18.82, "Molière": 24.24}, {"distance_Å": 1.6, "r²SCAN": 11.88, "LDA": 9.954, "PBE0": 11.83, "ωB97M-V": 11.95, "Hartree–Fock": 15.7, "MP2": 11.78, "CCSD(T)": 12.24, "ZBL": 15.27, "Kr–C": 13.17, "Molière": 16.63}, {"distance_Å": 1.8, "r²SCAN": 5.284, "LDA": 3.766, "PBE0": 5.27, "ωB97M-V": 5.218, "Hartree–Fock": 8.107, "MP2": 5.331, "CCSD(T)": 5.409, "ZBL": 8.378, "Kr–C": 6.544, "Molière": 7.919}, {"distance_Å": 2.0, "r²SCAN": 2.353, "LDA": 1.225, "PBE0": 2.441, "ωB97M-V": 2.245, "Hartree–Fock": 4.457, "MP2": 2.552, "CCSD(T)": 2.361, "ZBL": 4.779, "Kr–C": 3.297, "Molière": 3.818}, {"distance_Å": 2.2, "r²SCAN": 0.76, "LDA": 0.128, "PBE0": 1.031, "ωB97M-V": 0.966, "Hartree–Fock": 2.66, "MP2": 1.166, "CCSD(T)": 1.033, "ZBL": 2.814, "Kr–C": 1.68, "Molière": 1.859}, {"distance_Å": 2.4, "r²SCAN": -0.018, "LDA": -0.517, "PBE0": 0.26, "ωB97M-V": 0.25, "Hartree–Fock": 1.698, "MP2": 0.376, "CCSD(T)": 0.275, "ZBL": 1.7, "Kr–C": 0.863, "Molière": 0.913}, {"distance_Å": 2.6, "r²SCAN": -0.409, "LDA": -0.822, "PBE0": -0.139, "ωB97M-V": -0.349, "Hartree–Fock": 1.096, "MP2": -0.026, "CCSD(T)": -0.332, "ZBL": 1.047, "Kr–C": 0.447, "Molière": 0.451}], "closest_approach": {"about": "The turning point of a head-on collision with that energy in the centre-of-mass frame, by interpolating each method's energies.", "values": [{"energy_eV": 1, "distance_Å": {"r²SCAN": 2.159, "LDA": 2.031, "PBE0": 2.206, "ωB97M-V": 2.193, "MP2": 2.234, "CCSD(T)": 2.207, "ZBL": 2.619, "Kr–C": 2.356, "Molière": 2.374}, "formulas'_errors_in_%_of_r²SCAN's_distance": {"ZBL": 21.3, "Kr–C": 9.1, "Molière": 10.0}, "of_the_methods_but_Hartree–Fock": {"spread_in_%_of_r²SCAN's_distance": 9.4, "against_ZBL": "all stop the atoms closer together"}}, {"energy_eV": 3, "distance_Å": {"r²SCAN": 1.944, "LDA": 1.845, "PBE0": 1.947, "ωB97M-V": 1.931, "Hartree–Fock": 2.151, "MP2": 1.956, "CCSD(T)": 1.942, "ZBL": 2.175, "Kr–C": 2.028, "Molière": 2.067}, "formulas'_errors_in_%_of_r²SCAN's_distance": {"ZBL": 11.9, "Kr–C": 4.3, "Molière": 6.3}, "of_the_methods_but_Hartree–Fock": {"spread_in_%_of_r²SCAN's_distance": 5.8, "against_ZBL": "all stop the atoms closer together"}}, {"energy_eV": 10, "distance_Å": {"r²SCAN": 1.643, "LDA": 1.599, "PBE0": 1.641, "ωB97M-V": 1.643, "Hartree–Fock": 1.735, "MP2": 1.641, "CCSD(T)": 1.65, "ZBL": 1.74, "Kr–C": 1.678, "Molière": 1.737}, "formulas'_errors_in_%_of_r²SCAN's_distance": {"ZBL": 5.9, "Kr–C": 2.2, "Molière": 5.7}, "of_the_methods_but_Hartree–Fock": {"spread_in_%_of_r²SCAN's_distance": 3.1, "against_ZBL": "all stop the atoms closer together"}}, {"energy_eV": 30, "distance_Å": {"r²SCAN": 1.365, "LDA": 1.344, "PBE0": 1.365, "ωB97M-V": 1.368, "Hartree–Fock": 1.41, "MP2": 1.364, "CCSD(T)": 1.371, "ZBL": 1.392, "Kr–C": 1.372, "Molière": 1.444}, "formulas'_errors_in_%_of_r²SCAN's_distance": {"ZBL": 1.9, "Kr–C": 0.5, "Molière": 5.8}, "of_the_methods_but_Hartree–Fock": {"spread_in_%_of_r²SCAN's_distance": 2.0, "against_ZBL": "all stop the atoms closer together"}}, {"energy_eV": 100, "distance_Å": {"r²SCAN": 1.061, "LDA": 1.053, "PBE0": 1.061, "ωB97M-V": 1.062, "Hartree–Fock": 1.077, "MP2": 1.061, "CCSD(T)": 1.064, "ZBL": 1.06, "Kr–C": 1.057, "Molière": 1.135}, "formulas'_errors_in_%_of_r²SCAN's_distance": {"ZBL": -0.1, "Kr–C": -0.4, "Molière": 7.0}, "of_the_methods_but_Hartree–Fock": {"spread_in_%_of_r²SCAN's_distance": 1.1, "against_ZBL": "they disagree on the sign"}}, {"energy_eV": 300, "distance_Å": {"r²SCAN": 0.812, "LDA": 0.808, "PBE0": 0.811, "ωB97M-V": 0.812, "Hartree–Fock": 0.817, "MP2": 0.812, "CCSD(T)": 0.813, "ZBL": 0.798, "Kr–C": 0.798, "Molière": 0.869}, "formulas'_errors_in_%_of_r²SCAN's_distance": {"ZBL": -1.6, "Kr–C": -1.6, "Molière": 7.1}, "of_the_methods_but_Hartree–Fock": {"spread_in_%_of_r²SCAN's_distance": 0.6, "against_ZBL": "all stop the atoms farther apart"}}, {"energy_eV": 1000, "distance_Å": {"r²SCAN": 0.561, "LDA": 0.56, "PBE0": 0.561, "ωB97M-V": 0.561, "Hartree–Fock": 0.563, "MP2": 0.561, "CCSD(T)": 0.562, "ZBL": 0.556, "Kr–C": 0.558, "Molière": 0.602}, "formulas'_errors_in_%_of_r²SCAN's_distance": {"ZBL": -0.9, "Kr–C": -0.5, "Molière": 7.3}, "of_the_methods_but_Hartree–Fock": {"spread_in_%_of_r²SCAN's_distance": 0.3, "against_ZBL": "all stop the atoms farther apart"}}, {"energy_eV": 3000, "distance_Å": {"r²SCAN": 0.384, "LDA": 0.3834, "PBE0": 0.3839, "ωB97M-V": 0.384, "Hartree–Fock": 0.3844, "MP2": 0.384, "CCSD(T)": 0.3841, "ZBL": 0.3792, "Kr–C": 0.3805, "Molière": 0.3955}, "formulas'_errors_in_%_of_r²SCAN's_distance": {"ZBL": -1.2, "Kr–C": -0.9, "Molière": 3.0}, "of_the_methods_but_Hartree–Fock": {"spread_in_%_of_r²SCAN's_distance": 0.2, "against_ZBL": "all stop the atoms farther apart"}}]}, "momentum_transfer_cross_section": {"about": "The classical scattering integral of 1 − cos θ over the impact area, at that energy in the centre-of-mass frame, by our own quadrature. A calculated curve counts only where it's positive, so the pair's attraction is left out. The nuclear stopping is the energy that the moving atom loses to one at rest, integrated over the impact area, and so is that area times half its loss in a head-on collision. It's for the elements' mean masses, and leaves out electronic stopping.", "values": [{"energy_eV": 100, "area_Å²": {"r²SCAN": 4.16, "LDA": 4.09, "PBE0": 4.16, "ωB97M-V": 4.17, "MP2": 4.15, "CCSD(T)": 4.19, "ZBL": 4.17, "Kr–C": 4.13, "Molière": 4.7}, "formulas'_errors_in_%_of_r²SCAN's_area": {"ZBL": 0.2, "Kr–C": -0.7, "Molière": 13.0}, "nuclear_stopping": {"K on Nb": {"energy_in_the_laboratory_eV": 142, "eV_Å²": {"r²SCAN": 247.0, "ZBL": 247.0}}, "Nb on K": {"energy_in_the_laboratory_eV": 338, "eV_Å²": {"r²SCAN": 586.0, "ZBL": 587.0}}}}, {"energy_eV": 300, "area_Å²": {"r²SCAN": 2.49, "LDA": 2.47, "PBE0": 2.49, "ωB97M-V": 2.5, "MP2": 2.49, "CCSD(T)": 2.5, "ZBL": 2.44, "Kr–C": 2.44, "Molière": 2.87}, "formulas'_errors_in_%_of_r²SCAN's_area": {"ZBL": -2.2, "Kr–C": -2.1, "Molière": 15.1}, "nuclear_stopping": {"K on Nb": {"energy_in_the_laboratory_eV": 426, "eV_Å²": {"r²SCAN": 443.0, "ZBL": 433.0}}, "Nb on K": {"energy_in_the_laboratory_eV": 1013, "eV_Å²": {"r²SCAN": 1050.0, "ZBL": 1030.0}}}}, {"energy_eV": 1000, "area_Å²": {"r²SCAN": 1.28, "LDA": 1.27, "PBE0": 1.28, "ωB97M-V": 1.28, "MP2": 1.28, "CCSD(T)": 1.28, "ZBL": 1.24, "Kr–C": 1.24, "Molière": 1.47}, "formulas'_errors_in_%_of_r²SCAN's_area": {"ZBL": -3.1, "Kr–C": -2.6, "Molière": 15.2}, "nuclear_stopping": {"K on Nb": {"energy_in_the_laboratory_eV": 1421, "eV_Å²": {"r²SCAN": 756.0, "ZBL": 733.0}}, "Nb on K": {"energy_in_the_laboratory_eV": 3376, "eV_Å²": {"r²SCAN": 1800.0, "ZBL": 1740.0}}}}, {"energy_eV": 3000, "area_Å²": {"r²SCAN": 0.614, "LDA": 0.612, "PBE0": 0.614, "ωB97M-V": 0.614, "MP2": 0.615, "CCSD(T)": 0.615, "ZBL": 0.603, "Kr–C": 0.608, "Molière": 0.686}, "formulas'_errors_in_%_of_r²SCAN's_area": {"ZBL": -1.7, "Kr–C": -0.9, "Molière": 11.7}, "nuclear_stopping": {"K on Nb": {"energy_in_the_laboratory_eV": 4263, "eV_Å²": {"r²SCAN": 1090.0, "ZBL": 1070.0}}, "Nb on K": {"energy_in_the_laboratory_eV": 10129, "eV_Å²": {"r²SCAN": 2590.0, "ZBL": 2550.0}}}}]}, "electronic_states": {"about": "In r²SCAN. The screening is the energy as a share of the bare nuclei's repulsion. The spin is the excess of electrons with one spin over those with the other, or 2S. Where S² is well over S(S + 1), the determinant mixes several spin states, and its spin needn't be the true ground state's. Other methods' spins are given where their lowest configuration's differs. A dipole is positive if the second atom's end is. The next configuration's energy is over the lowest's, and is given only where one that was run lies within 1 eV. It has to differ in its numbers of σ, π, δ or φ electrons, or of doubly filled orbitals.", "values": [{"distance_Å": 0.25, "screening": 0.186, "electrons": "24 σ, 26 π, 10 δ", "spin": 4, "S²": 6.04, "highest_filled_level_eV": -5.08, "dipole_D": 1.94, "next_configuration_eV": 0.89, "starts_tried": 20}, {"distance_Å": 0.3, "screening": 0.148, "electrons": "24 σ, 26 π, 10 δ", "spin": 6, "S²": 12.0, "highest_filled_level_eV": -5.05, "dipole_D": 0.49, "spin_in_other_methods": {"LDA": 4, "PBE0": 4, "ωB97M-V": 4}, "next_configuration_eV": 0.04, "starts_tried": 21}, {"distance_Å": 0.35, "screening": 0.12, "electrons": "26 σ, 26 π, 8 δ", "spin": 0, "S²": 1.5, "highest_filled_level_eV": -5.29, "dipole_D": 0.42, "spin_in_other_methods": {"LDA": 2, "ωB97M-V": 2, "MP2": 2, "CCSD(T)": 2}, "next_configuration_eV": 0.33, "starts_tried": 21}, {"distance_Å": 0.4, "screening": 0.0954, "electrons": "26 σ, 26 π, 8 δ", "spin": 2, "S²": 2.08, "highest_filled_level_eV": -4.06, "dipole_D": 1.15, "next_configuration_eV": 0.62, "starts_tried": 19}, {"distance_Å": 0.45, "screening": 0.0764, "electrons": "26 σ, 26 π, 8 δ", "spin": 2, "S²": 2.09, "highest_filled_level_eV": -4.1, "dipole_D": 0.78, "next_configuration_eV": 0.62, "starts_tried": 16}, {"distance_Å": 0.5, "screening": 0.0625, "electrons": "26 σ, 26 π, 8 δ", "spin": 2, "S²": 2.05, "highest_filled_level_eV": -4.49, "dipole_D": 0.62, "next_configuration_eV": 0.89, "starts_tried": 16}, {"distance_Å": 0.6, "screening": 0.0437, "electrons": "25 σ, 27 π, 8 δ", "spin": 2, "S²": 2.01, "highest_filled_level_eV": -4.66, "dipole_D": 1.02, "spin_in_other_methods": {"LDA": 0, "PBE0": 0, "ωB97M-V": 0, "MP2": 0, "CCSD(T)": 0}, "next_configuration_eV": 0.11, "starts_tried": 14}, {"distance_Å": 0.7, "screening": 0.0314, "electrons": "24 σ, 28 π, 8 δ", "spin": 0, "S²": 0.0, "highest_filled_level_eV": -4.6, "dipole_D": 3.4, "next_configuration_eV": 0.9, "starts_tried": 9}, {"distance_Å": 0.8, "screening": 0.0226, "electrons": "25 σ, 27 π, 8 δ", "spin": 2, "S²": 2.01, "highest_filled_level_eV": -4.48, "dipole_D": 2.26, "spin_in_other_methods": {"ωB97M-V": 0, "MP2": 0, "CCSD(T)": 0}, "next_configuration_eV": 0.3, "starts_tried": 15}, {"distance_Å": 0.9, "screening": 0.0159, "electrons": "26 σ, 26 π, 8 δ", "spin": 2, "S²": 2.01, "highest_filled_level_eV": -4.92, "dipole_D": 1.51, "starts_tried": 21}, {"distance_Å": 1.0, "screening": 0.0115, "electrons": "26 σ, 26 π, 8 δ", "spin": 2, "S²": 2.01, "highest_filled_level_eV": -4.24, "dipole_D": 0.82, "next_configuration_eV": 0.6, "starts_tried": 20}, {"distance_Å": 1.1, "screening": 0.00838, "electrons": "27 σ, 26 π, 7 δ", "spin": 4, "S²": 6.0, "highest_filled_level_eV": -3.93, "dipole_D": 0.38, "next_configuration_eV": 0.6, "starts_tried": 23}, {"distance_Å": 1.2, "screening": 0.00613, "electrons": "28 σ, 26 π, 6 δ", "spin": 4, "S²": 6.01, "highest_filled_level_eV": -4.31, "dipole_D": 0.51, "next_configuration_eV": 0.6, "starts_tried": 24}, {"distance_Å": 1.3, "screening": 0.00448, "electrons": "28 σ, 26 π, 6 δ", "spin": 4, "S²": 6.02, "highest_filled_level_eV": -4.18, "dipole_D": 0.33, "next_configuration_eV": 1.0, "starts_tried": 23}, {"distance_Å": 1.4, "screening": 0.00327, "electrons": "28 σ, 26 π, 6 δ", "spin": 4, "S²": 6.02, "highest_filled_level_eV": -3.92, "dipole_D": -0.09, "starts_tried": 24}, {"distance_Å": 1.5, "screening": 0.00237, "electrons": "28 σ, 26 π, 6 δ", "spin": 4, "S²": 6.02, "highest_filled_level_eV": -3.62, "dipole_D": -0.59, "starts_tried": 17}, {"distance_Å": 1.6, "screening": 0.00169, "electrons": "28 σ, 26 π, 6 δ", "spin": 4, "S²": 6.03, "highest_filled_level_eV": -3.39, "dipole_D": -1.1, "starts_tried": 17}, {"distance_Å": 1.8, "screening": 0.000848, "electrons": "28 σ, 26 π, 6 δ", "spin": 4, "S²": 6.05, "highest_filled_level_eV": -3.06, "dipole_D": -2.12, "next_configuration_eV": 0.46, "starts_tried": 16}, {"distance_Å": 2.0, "screening": 0.00042, "electrons": "28 σ, 26 π, 6 δ", "spin": 6, "S²": 12.0, "highest_filled_level_eV": -2.42, "dipole_D": -5.92, "spin_in_other_methods": {"LDA": 4, "PBE0": 4, "ωB97M-V": 4, "MP2": 4, "CCSD(T)": 4}, "next_configuration_eV": 0.07, "starts_tried": 20}, {"distance_Å": 2.2, "screening": 0.000149, "electrons": "28 σ, 26 π, 6 δ", "spin": 6, "S²": 12.0, "highest_filled_level_eV": -2.54, "dipole_D": -5.75, "spin_in_other_methods": {"ωB97M-V": 4, "CCSD(T)": 4}, "next_configuration_eV": 0.47, "starts_tried": 17}, {"distance_Å": 2.4, "screening": -3.92e-06, "electrons": "28 σ, 26 π, 6 δ", "spin": 6, "S²": 12.0, "highest_filled_level_eV": -2.56, "dipole_D": -5.7, "spin_in_other_methods": {"ωB97M-V": 4, "CCSD(T)": 4}, "next_configuration_eV": 0.54, "starts_tried": 17}, {"distance_Å": 2.6, "screening": -9.49e-05, "electrons": "28 σ, 26 π, 6 δ", "spin": 6, "S²": 12.0, "highest_filled_level_eV": -2.31, "dipole_D": -5.77, "spin_in_other_methods": {"ωB97M-V": 4, "Hartree–Fock": 4, "CCSD(T)": 4}, "next_configuration_eV": 0.4, "starts_tried": 21}]}, "convergence_with_the_basis": [{"distance_Å": 0.4, "r²SCAN_eV": {"double_zeta": 2690.6, "triple_zeta": 2674.3, "quadruple_zeta": 2672.0}, "triple_over_quadruple_in_%": 0.1}, {"distance_Å": 0.8, "r²SCAN_eV": {"double_zeta": 321.2, "triple_zeta": 316.7, "quadruple_zeta": 315.9}, "triple_over_quadruple_in_%": 0.3}, {"distance_Å": 1.4, "r²SCAN_eV": {"double_zeta": 26.86, "triple_zeta": 26.21, "quadruple_zeta": 26.04}, "triple_over_quadruple_in_%": 0.7}, {"distance_Å": 2.0, "r²SCAN_eV": {"double_zeta": 2.444, "triple_zeta": 2.353, "quadruple_zeta": 2.34}, "triple_over_quadruple_in_%": 0.6}], "against_VASP": {"about": "How close VASP's PAW files can come. These are other runs than those above: r²SCAN without spin and with Fermi smearing of 0.3 eV, for the pair and its atoms, so that both codes treat spin and occupations alike. The values are free energies. VASP had its PBE-made files, a cubic box of 11 Å and the stated cutoff. Its error is against PySCF with all electrons, and includes those of its frozen cores, its overlapping spheres, its cutoff and its box, and that of PySCF's basis. The box's reached 3.5% in tests with Cs, at 3 eV. VASP's error is given as a percentage only where the all-electron repulsion is over 3 eV. A null is a run that didn't converge or finish, as VASP's may not where its spheres overlap far.", "values": [{"distance_Å": 0.9, "all_electrons_eV": 197.0, "VASP_eV": {"K_pv and Nb_pv at 400 eV": 242.7, "K_sv and Nb_sv at 400 eV": 112.7, "K_sv_GW and Nb_sv_GW at 900 eV": 214.1}, "error_in_%": {"K_pv and Nb_pv at 400 eV": 23.2, "K_sv and Nb_sv at 400 eV": -42.8, "K_sv_GW and Nb_sv_GW at 900 eV": 8.7}}, {"distance_Å": 1.0, "all_electrons_eV": 126.8, "VASP_eV": {"K_pv and Nb_pv at 400 eV": 172.3, "K_sv and Nb_sv at 400 eV": 87.29, "K_sv_GW and Nb_sv_GW at 900 eV": 140.4}, "error_in_%": {"K_pv and Nb_pv at 400 eV": 35.9, "K_sv and Nb_sv at 400 eV": -31.1, "K_sv_GW and Nb_sv_GW at 900 eV": 10.8}}, {"distance_Å": 1.1, "all_electrons_eV": 83.88, "VASP_eV": {"K_pv and Nb_pv at 400 eV": 121.7, "K_sv and Nb_sv at 400 eV": 84.76, "K_sv_GW and Nb_sv_GW at 900 eV": 92.25}, "error_in_%": {"K_pv and Nb_pv at 400 eV": 45.1, "K_sv and Nb_sv at 400 eV": 1.0, "K_sv_GW and Nb_sv_GW at 900 eV": 10.0}}, {"distance_Å": 1.2, "all_electrons_eV": 55.78, "VASP_eV": {"K_pv and Nb_pv at 400 eV": 84.97, "K_sv and Nb_sv at 400 eV": 66.11, "K_sv_GW and Nb_sv_GW at 900 eV": 60.5}, "error_in_%": {"K_pv and Nb_pv at 400 eV": 52.3, "K_sv and Nb_sv at 400 eV": 18.5, "K_sv_GW and Nb_sv_GW at 900 eV": 8.5}}, {"distance_Å": 1.3, "all_electrons_eV": 37.47, "VASP_eV": {"K_pv and Nb_pv at 400 eV": 58.52, "K_sv and Nb_sv at 400 eV": 45.15, "K_sv_GW and Nb_sv_GW at 900 eV": 39.67}, "error_in_%": {"K_pv and Nb_pv at 400 eV": 56.2, "K_sv and Nb_sv at 400 eV": 20.5, "K_sv_GW and Nb_sv_GW at 900 eV": 5.9}}, {"distance_Å": 1.4, "all_electrons_eV": 25.16, "VASP_eV": {"K_pv and Nb_pv at 400 eV": 39.64, "K_sv and Nb_sv at 400 eV": 29.81, "K_sv_GW and Nb_sv_GW at 900 eV": 26.02}, "error_in_%": {"K_pv and Nb_pv at 400 eV": 57.6, "K_sv and Nb_sv at 400 eV": 18.5, "K_sv_GW and Nb_sv_GW at 900 eV": 3.4}}, {"distance_Å": 1.5, "all_electrons_eV": 16.74, "VASP_eV": {"K_pv and Nb_pv at 400 eV": 26.37, "K_sv and Nb_sv at 400 eV": 19.37, "K_sv_GW and Nb_sv_GW at 900 eV": 17.0}, "error_in_%": {"K_pv and Nb_pv at 400 eV": 57.5, "K_sv and Nb_sv at 400 eV": 15.7, "K_sv_GW and Nb_sv_GW at 900 eV": 1.5}}, {"distance_Å": 1.6, "all_electrons_eV": 10.97, "VASP_eV": {"K_pv and Nb_pv at 400 eV": 17.22, "K_sv and Nb_sv at 400 eV": 12.45, "K_sv_GW and Nb_sv_GW at 900 eV": 11.0}, "error_in_%": {"K_pv and Nb_pv at 400 eV": 57.0, "K_sv and Nb_sv at 400 eV": 13.4, "K_sv_GW and Nb_sv_GW at 900 eV": 0.3}}, {"distance_Å": 1.8, "all_electrons_eV": 4.388, "VASP_eV": {"K_pv and Nb_pv at 400 eV": 6.969, "K_sv and Nb_sv at 400 eV": 4.905, "K_sv_GW and Nb_sv_GW at 900 eV": 4.388}, "error_in_%": {"K_pv and Nb_pv at 400 eV": 58.8, "K_sv and Nb_sv at 400 eV": 11.8, "K_sv_GW and Nb_sv_GW at 900 eV": 0.0}}, {"distance_Å": 2.0, "all_electrons_eV": 1.5, "VASP_eV": {"K_pv and Nb_pv at 400 eV": 2.603, "K_sv and Nb_sv at 400 eV": 1.702, "K_sv_GW and Nb_sv_GW at 900 eV": 1.526}}, {"distance_Å": 2.2, "all_electrons_eV": 0.288, "VASP_eV": {"K_pv and Nb_pv at 400 eV": 0.79, "K_sv and Nb_sv at 400 eV": 0.381, "K_sv_GW and Nb_sv_GW at 900 eV": 0.323}}]}, "notes_on_the_results": {"doubts": ["At 2, 2.2, 2.4, 2.6 Å a coupled-cluster amplitude is over 0.25, so one determinant describes the pair poorly, and MP2 and CCSD(T) are less sure there."]}, "run_times": ["a free atom's levels in PySCF, in r²SCAN and then Hartree–Fock, to choose its frozen core, 2 runs (1 atoms): 3 to 13 s each on 16 vCPUs (AMD EPYC).", "all-electron runs of a free atom in PySCF: a search of its configurations in r²SCAN, and then LDA, PBE0, ωB97M-V, Hartree–Fock, MP2 and CCSD(T), 2 runs (1 atoms): 12 to 170 s each on 16 vCPUs (AMD EPYC).", "all-electron runs of the pair at each distance in PySCF: a search of its configurations in r²SCAN, and then LDA, PBE0, ωB97M-V, Hartree–Fock, MP2 and CCSD(T) (2 atoms): 3,267 s on 32 vCPUs (AMD EPYC).", "a search of the pair's configurations, in all-electron Hartree–Fock in PySCF (2 atoms): 1,126 s on 16 vCPUs (AMD EPYC).", "all-electron runs of a free atom in PySCF, from each high-spin filling of its s and d orbitals: r²SCAN, LDA, PBE0, ωB97M-V, Hartree–Fock, MP2 and CCSD(T) (1 atoms): 182 s on 16 vCPUs (AMD EPYC).", "all-electron r²SCAN single points without spin in PySCF, of the pair and its atoms (2 atoms): 85 s on 16 vCPUs (AMD EPYC)."]}